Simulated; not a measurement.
{"formula": "Na3AgBr4", "space_group": "Pm-3m", "property": "electric field gradients and quadrupole couplings", "method": {"name": "r²SCAN+rVV10", "program": "dft", "known_error": "In our tests on 74 crystals, 83 quadrupole couplings of various elements lay typically 10% from the measured ones, and within 25% four times in five, though small ones can be far off."}, "notes": ["The gradients are for atoms at rest. Vzz is the tensor's principal value of largest size. A coupling is the size of eQVzz/h, for the isotope's tabulated quadrupole moment Q (Stone, IAEA, INDC(NDS)-0833, 2021). A site's number counts its element's sites in the structure's order.", "The remaining notes are on the crystal's structure and ground state.", "r²SCAN+rVV10 puts Cu's and Ag's filled d levels too high, so such a compound's gap is typically 1 to 2 eV too narrow, and can close."], "structure": {"cell": {"a": 5.842}, "sites": [["Na", "3c", 0, 0.5, 0.5], ["Ag", "1a", 0, 0, 0], ["Br", "1b", 0.5, 0.5, 0.5], ["Br", "3d", 0.5, 0, 0]], "relaxed_in": "r²SCAN+rVV10", "starting_structure": "a calculated one from the Alexandria database"}, "values": {"sites": {"Na": {"Vzz_1e21_V_per_m2": -0.025, "asymmetry": 0.0, "isotope": "23Na", "quadrupole_coupling_size_MHz": 0.064, "highest_NQR_line_MHz": 0.032}, "Ag": {"Vzz_1e21_V_per_m2": 0.0}, "Br1": {"Vzz_1e21_V_per_m2": 0.0}, "Br2": {"Vzz_1e21_V_per_m2": 11.1, "asymmetry": 0.0, "Vzz_axis": "along ⟨100⟩ (towards a neighbouring Ag)", "isotope": "79Br", "quadrupole_coupling_size_MHz": 82.7, "highest_NQR_line_MHz": 41.4}}}, "ground_state": {"method": "r²SCAN+rVV10", "program": "dft", "energy_above_hull_meV_per_atom": 6, "magnetic_order": "none"}, "notes_on_the_results": {"notes": ["By Löwdin's projections, Br2's p orbital along the axis of Vzz holds 1.85 electrons, and the two across it 1.92 each on average. These counts move charge from anions to cations, so they compare only between sites with like neighbours, and to about 0.03 electron. In our tests an imbalance of under 0.2 electron followed the gradient poorly."]}, "run_times": {"this_property": ["r²SCAN+rVV10 single point with electric field gradients (8 atoms, 256 k-points): 10 s on 4 vCPUs (Intel Xeon).", "r²SCAN+rVV10 single point (8 atoms, 256 k-points): 13 s on 4 vCPUs (Intel Xeon).", "Together these used 92 vCPU-seconds."]}}